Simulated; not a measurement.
{"formula": "Cs2Al2As2O7", "space_group": "Imm2", "property": "effective masses", "method": {"name": "r²SCAN without spin–orbit coupling or phonons, as the bare bands' conductivity masses, averaged over each edge's carriers at 300 K", "program": "The DFT code and BoltzTraP2 26.3.1", "known_error": "We have no test on bands as narrow as its holes', whose masses depend strongly on the functional, and whose real carriers often hop as small polarons, while in our tests the electrons' masses of 12 semiconductors were 8% off HSE06's."}, "notes": ["A carrier's mass is the harmonic mean over directions.", "The distance to the next band is the least at one k-point, among the states within 0.1 eV of the edge.", "Values are capped at 50 mₑ. A heavier mass is only rough, and the interpolation's noise can make it far too light.", "Coordinates of k are in the reciprocal axes of the conventional cell.", "The remaining notes are on the crystal's structure and ground state.", "The gap in r²SCAN is typically 20 to 30% too narrow, by our tests."], "values": {"electron_mass_mₑ": 0.99, "electron_masses_by_direction_mₑ": {"along a": 0.58, "along b": 1.1, "along c": 2.4}, "electron_density_of_states_mass_mₑ": 1.6, "effective_density_of_conduction_states_at_300_K_per_cm3": 5.2e+19, "conduction_bottom_at": "near k = (0, 0, 0.8)", "distance_to_the_next_conduction_band_eV": 0.99, "hole_mass_mₑ": 4.7, "hole_masses_by_direction_mₑ": {"along b": 2.2, "along a": 5.9, "along c": "over 50"}, "hole_density_of_states_mass_mₑ": 9.6, "effective_density_of_valence_states_at_300_K_per_cm3": 7.5e+20, "valence_top_at": "zone-boundary point k = (0.5, 0, 0.5)", "distance_to_the_next_valence_band_eV": 0.41}, "structure": {"cell": {"a": 5.485, "b": 10.058, "c": 8.894}, "sites": [["Cs", "2a", 0, 0, 0], ["Cs", "2b", 0, 0.5, 0.1463], ["Al", "4d", 0, 0.162, 0.406], ["As", "4d", 0, 0.2984, 0.7269], ["O", "2a", 0, 0, 0.3429], ["O", "4d", 0, 0.1608, 0.6049], ["O", "8e", 0.2433, 0.2464, 0.8437]], "relaxed_in": "r²SCAN", "starting_structure": "a calculated one from the Materials Project"}, "ground_state": {"method": "r²SCAN", "program": "dft", "energy_above_hull_meV_per_atom": 0, "magnetic_order": "none"}, "notes_on_the_results": {"notes": ["Holes, whose edge lies at the zone-boundary point k = (0.5, 0, 0.5): 2.19 mₑ along b, 5.91 along a and 89 along c, with a harmonic mean of 4.71. Their density-of-states mass, with all bands and valleys, is 9.62 mₑ. At the edge's own wavevector, the next band lies 0.55 eV lower. Among the states within 0.1 eV of the edge, that vertical distance falls to about 0.41 eV."]}, "run_times": {"this_property": ["r²SCAN single point with band energies, 2 runs (13 atoms, 45 k-points): 9 s (bands at 1 k-point) and 20 s (bands at 51 k-points) on 4 vCPUs (AMD EPYC).", "r²SCAN single point with band energies, 4 runs (13 atoms, 45 k-points): from 17 s (bands at 320 k-points) to 24 s (bands at 189 k-points) on 16 vCPUs, summing to 84 s.", "BoltzTraP2, band interpolation and Boltzmann transport (13 atoms, 2 bands, 490 irreducible k-points): 5 s on 4 vCPUs (AMD EPYC).", "Together these used 25 vCPU-minutes."]}}